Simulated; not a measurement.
{"formula": "LuCu2O4", "space_group": "C2/c", "property": "surface energy and band edges", "of": {"face": "(1 1 -1)", "terminations": ["O, with LuO at 0.26 Å beneath it as cut", "O, with O at 0.91 Å and 3 Cu at 1.08 Å beneath it as cut"]}, "method": {"name": "r²SCAN on a slab, with HSE06 for the band edges that are marked so", "program": "dft", "known_error": "Magnets with a gap are untested, and on ten faces of other crystals ionisation energies were on average 0.8 eV too low in r²SCAN and 0.4 eV off in HSE06, and up to 1.7 and 1.1 too low."}, "notes": ["Those differ slightly, which adds to the error of any difference between the runs, and can by itself fail a check.", "The slab was started in the crystal's magnetic order, and no other was tried at the face.", "The band edges given are the crystal's own.", "The surface stress is rough: in our test on one face of a metal, it went from 0.8 to 1.9 N/m with the mesh and the thickness.", "The moments are sizes, for each element's outermost atoms, however deep those lie. Each is within a sphere whose radius is about 0.4 of its atom's shortest bond, so a change in that bond at the face changes the value by that alone.", "The slab's two sides differ, so its energy and stress are their means, and any pair of numbers is in the order of the terminations.", "The slab's atoms weren't shaken in DFT, so any distortion that orders the orbitals at the face may have been missed. In our tests with a U on six faces whose ions have a choice of orbitals, shaking lowered two surface energies, by 12 and 23%.", "The slab is bare and stoichiometric. A learned potential (PET-OMat) chose its cut and starting positions, from which r²SCAN relaxed it, with its middle held. A reconstruction may have been missed.", "The remaining notes are on the crystal's structure and ground state.", "r²SCAN can choose the wrong magnetic order, or give one to a crystal that really has none."], "caution": "Some of these results are doubtful; see the notes after them.", "values": {"mean_surface_energy_J_per_m2": 1.6, "ionisation_energy_eV": [5.17, 6.82], "electron_affinity_eV": [4.78, 6.44], "ionisation_energy_hse06_eV": [6.52, 8.4], "electron_affinity_hse06_eV": [4.68, 6.56], "work_function_eV": [4.88, 6.53], "mean_tensile_surface_stress_averaged_over_directions_N_per_m": 1.1, "outer_atoms_move_out_from_slab_middle_A": [{"O": -0.08}, {"O": -0.12}], "moment_within_spheres_of_topmost_atoms_μB": [{"Cu": 0.53}, {"Cu": {"least": 0, "greatest": 0.49}}], "their_moment_within_spheres_in_the_crystal_μB": [{"Cu": 0.57}, {"Cu": {"least": 0.02, "greatest": 0.57}}]}, "structure": {"cell": {"a": 7.741, "b": 9.492, "c": 5.531, "beta": 133.64}, "sites": [["Lu", "4e", 0, 0.3752, 0.25], ["Cu", "4a", 0, 0, 0], ["Cu", "4c", 0.25, 0.25, 0], ["O", "8f", 0.1563, 0.1794, 0.2028], ["O", "8f", 0.2055, 0.4258, 0.0965]], "relaxed_in": "r²SCAN", "starting_structure": "a guess, made by putting other elements into another crystal's structure, and relaxing or resizing it with learned potentials", "slab": {"atoms": 70, "thickness_A": 23.9, "surface_cell": {"a": 5.61, "b": 6.12, "gamma": 116.3}}}, "ground_state": {"method": "r²SCAN", "program": "dft", "energy_above_hull_meV_per_atom": 0, "magnetic_order": "antiferromagnetic"}, "notes_on_the_results": {"notes": ["The slab has next to no gap. That may be because its faces have states of their own or charge passes between them, but also because its d or f electrons have filled other orbitals than in the crystal, so all its values are doubtful.", "HSE06 was run on a mesh that is coarse for a slab with no gap, so its band edges are less sure.", "HSE06 changes the step in potential across the face by 0.5 eV, far more than usual, so its band edges are less sure.", "The cut breaks 13.0 Lu–O (2.31 to 2.36 Å) and 6.5 Cu–O (1.83 to 1.86 Å) bonds per nm², besides 3.2 Cu–O (2.77 Å) contacts, for the two new faces together.", "The remaining notes are on the crystal's structure and ground state.", "Without a U, the gap in r²SCAN of a compound with moments on an open d shell can be several times too narrow."]}, "run_times": {"this_property": ["The learned potential PET-OMat, first guess at the structure, which DFT may not use (14 atoms): 9 s on 4 vCPUs (AMD EPYC).", "The learned potential PET-OMat, screening and relaxations of candidate slabs, 3 runs (at most 96 atoms): from 2.2 min (1 face) to 6.9 min (13 faces) on 16 vCPUs (AMD EPYC), summing to 11 min.", "r²SCAN single point, 20 runs (spin-polarised): from 17 s (14 atoms, 210 k-points) to 12 min (112 atoms, 15 k-points, cell with vacuum) on 16 vCPUs, summing to 79 min.", "r²SCAN single point, 4 runs (spin-polarised, cell with vacuum): from 7.5 min to 10 min (both of those: 70 atoms, 90 k-points) on 32 vCPUs (AMD EPYC), summing to 34 min.", "r²SCAN relaxation in a fixed cell, 8 runs (spin-polarised, cell with vacuum): from 4.0 min (70 atoms, 16 k-points, 6 steps) to 13 min (84 atoms, 24 k-points, 6 steps) on 16 vCPUs (AMD EPYC), summing to 62 min.", "r²SCAN relaxation in a fixed cell (140 atoms, 24 k-points, spin-polarised, cell with vacuum, 5 steps): 7.8 min on 32 vCPUs (AMD EPYC).", "r²SCAN single point with band energies, 3 runs (spin-polarised): from 17 s (14 atoms, 128 k-points, bands at 1 k-point) to 12 min (112 atoms, 15 k-points, bands at 17 k-points, cell with vacuum) on 16 vCPUs (AMD EPYC), summing to 22 min.", "r²SCAN single point with band energies (14 atoms, 60 k-points, bands at 1 k-point, spin-polarised): 27 s on 4 vCPUs (AMD EPYC).", "r²SCAN single point with band energies (70 atoms, 90 k-points, bands at 29 k-points, spin-polarised, cell with vacuum): 8.6 min on 32 vCPUs (AMD EPYC).", "HSE06 single point with band energies (14 atoms, 60 k-points, bands at 5 k-points, spin-polarised): 46 s on 16 vCPUs (AMD EPYC).", "HSE06 single point, 2 runs (70 atoms, 6 k-points, spin-polarised, cell with vacuum): 1.9 to 2.1 h each on 32 vCPUs (AMD EPYC).", "r²SCAN relaxation in a fixed cell (42 atoms, 16 k-points, spin-polarised, cell with vacuum, 7 steps): 13 min on 16 vCPUs (AMD EPYC).", "HSE06 single point (42 atoms, 16 k-points, spin-polarised, cell with vacuum): 8.9 min on 16 vCPUs (AMD EPYC).", "HSE06 single point, unfinished (84 atoms, 12 k-points, spin-polarised, cell with vacuum): 7.5 h on 32 vCPUs (AMD EPYC).", "Together these used 446 vCPU-hours.", "These runs were for 5 cuts of its faces together."]}}